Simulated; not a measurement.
{"formula": "BiScMoO6", "space_group": "P-31c", "property": "Bader charges", "method": {"name": "r²SCAN, with Bader's analysis of the density", "program": "our DFT code", "known_error": "In our tests on over 100 crystals, our DFT code's and VASP's mean charges of an element differed by 0.01 e in the median, and by about 0.3 e at most, in perchlorates, where our DFT code's match a calculation with all the electrons."}, "notes": ["A Bader charge is not an oxidation state: in a salt it's usually smaller, and in an alloy it also counts how the atoms share the space.", "Our own script averages the atoms' charges, and gives any maximum of the density on a bond between two like atoms of a non-metal or metalloid to those atoms.", "The values leave out spin–orbit coupling.", "The remaining notes are on the crystal's structure and ground state.", "With spin–orbit coupling a gap in r²SCAN is usually too narrow, so it needn't be nearer the real one than the gap without."], "structure": {"cell": {"a": 5.303, "c": 9.745}, "sites": [["Bi", "2b", 0, 0, 0], ["Sc", "2c", "1/3", "2/3", 0.25], ["Mo", "2d", "2/3", "1/3", 0.25], ["O", "12i", 0.0238, 0.3769, 0.6398]], "relaxed_in": "r²SCAN", "starting_structure": "a calculated one from the Alexandria database"}, "values": {"mean_charges_e": {"Bi": 2.12, "Sc": 2.1, "Mo": 2.86, "O": -1.18}, "mean_basin_volumes_Å3": {"Bi": 17.7, "Sc": 8.3, "Mo": 8.5, "O": 14.0}}, "ground_state": {"method": "r²SCAN", "program": "our DFT code", "energy_above_hull_meV_per_atom": 75, "magnetic_order": "none"}, "notes_on_the_results": {"notes": ["The remaining notes are on the crystal's structure and ground state.", "At its size, the gap in r²SCAN is typically 20 to 40% too narrow, by our tests, and can be under half the real one."]}, "run_times": {"this_property": ["Our DFT code, r²SCAN single point with Bader charges (18 atoms, 196 k-points): 17 s on 4 vCPUs (AMD EPYC)."]}}